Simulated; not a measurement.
{"formula": "ZrO2", "space_group": "Pbca", "property": "spin–orbit splittings at the band edges", "method": {"name": "r²SCAN with spin–orbit coupling", "program": "dft", "known_error": "In our tests on 11 semiconductors with no atom heavier than tellurium, r²SCAN's split-off energies were typically 5% under the measured ones (in Carrier and Wei, arXiv:cond-mat/0403409), while its gaps are usually too narrow, and its spin splittings have had only one test against measurement (Sakano et al., arXiv:1205.3005)."}, "notes": ["The bands, and so the gap, were made self-consistent with spin–orbit coupling, with no atom moved.", "The crystal has an inversion, which with time reversal keeps every level twofold, so no band's spins are split.", "The remaining notes are on the crystal's structure and ground state.", "A crystal with this formula and space group has been made, but this one began from another, predicted structure, and needn't have the same arrangement of atoms.", "The gap in r²SCAN is typically 20 to 30% too narrow, by our tests."], "values": {"r²SCAN_gap_without_the_coupling_eV": 4.11, "r²SCAN_gap_with_the_coupling_eV": 4.11, "valence_top_at": "Γ", "conduction_bottom_at": "Γ", "valence_spin_splitting_meV": 0, "valence_spin_splitting_coefficient_α_eV_Å": 0, "conduction_spin_splitting_meV": 0, "conduction_spin_splitting_coefficient_α_eV_Å": 0}, "measured": ["Measured on ZrO2 (phase not stated): band gap 5.8 eV (indirect).", "Measured on ZrO2 (phase not stated): band gap 5.8 eV."], "structure": {"cell": {"a": 5.206, "b": 5.327, "c": 10.224}, "sites": [["Zr", "8c", 0.0413, 0.1583, 0.1381], ["O", "8c", 0.1721, 0.6636, 0.5322], ["O", "8c", 0.2481, 0.5877, 0.7751]], "relaxed_in": "r²SCAN", "starting_structure": "a calculated one from the Alexandria database"}, "ground_state": {"method": "r²SCAN", "program": "dft", "energy_above_hull_meV_per_atom": 9, "magnetic_order": "none"}, "notes_on_the_results": {"notes": ["Without the coupling, neither edge is a threefold level that lies clear of the other bands, so no split-off energy is given.", "The remaining notes are on the crystal's structure and ground state.", "The crystal lies 9 meV per atom above another structure of this formula, a measured one (COD 2300296) in space group P2_1/c."]}, "run_times": {"this_property": ["r²SCAN+SOC single point with band energies (24 atoms, 36 k-points, with a search for the band edges over many further k-points): 17 s on 16 vCPUs (AMD EPYC)."]}}